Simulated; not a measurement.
{"formula": "V8CrAl2", "space_group": "C2/m", "property": "relaxed structure and formation energy", "method": {"name": "r²SCAN", "program": "dft", "known_error": "On magnetic metals in our tests, it missed measured formation enthalpies by 0.08 eV per atom and volumes by 2% on average. Its competing phases and elements may have used any of our builds. Put on one zero, their energies agreed within 0.13 meV per atom in nine of ten, but about one magnetic run in fifty ended in another state."}, "notes": ["A learned potential took the relaxation's first steps, and DFT finished it. No distortion of lower symmetry was looked for, except any that an order of spins or orbitals brings, so the crystal may be unstable against one.", "The hull is built from a list of measured and predicted phases of these elements, in the same method. Most of those were relaxed by a learned potential and then loosely by DFT, which in a few left the potential's cell as it was.", "In our tests the cohesive energies of 22 transition metals missed by 0.4 eV per atom on average, and a compound carries its elements' errors in proportion.", "The states at the Fermi level are averaged over about 0.1 eV.", "A label such as V1 counts that element's sites, in the structure's order.", "The formation energy is relative to bcc V, antiferromagnetic bcc Cr and fcc Al.", "Our list of phases has no other structure of this formula, so none was compared.", "r²SCAN puts the magnetic metals Cr, Fe and Co too low in energy beside many of their compounds, so one that has been made can seem unstable, most of all where that element is among its competing phases. In our tests, the formation energies of CoSb, Co₂P, Zr₂Co, HfCo₂, FeGe, FeSi and Cr₃Si lay about 0.1 to 0.2 eV per atom above measured ones, but those of Pt's alloys with Cr or Fe (CrPt₃, FePt, FePt₃ and Fe₃Pt) lay about as far below.", "r²SCAN can give a metal moments that are too large, or that the real one lacks, and can choose the wrong order."], "values": {"formation_energy_eV_per_atom": -0.053, "energy_above_hull_meV_per_atom": 149, "cohesive_energy_eV_per_atom": 4.42, "band_gap_eV": 0.0, "states_at_fermi_level_per_eV_per_atom": 0.62, "unenhanced_sommerfeld_coefficient_mJ_per_K2_per_mol_of_atoms": 1.46, "density_g_per_cm3": 5.67, "volume_Å3_per_atom": 13.67, "magnetic_order": "antiferromagnetic", "kind_of_order_is_decided_in_this_method": true, "net_moment_μB_per_formula_unit": 0.0, "dimensions_of_bonding": 3, "is_polar": false, "nearest_neighbours_Å": {"V–V": 2.3, "V–Cr": 2.36, "V–Al": 2.68}, "neighbours": {"V1": "9 V (1 at 2.43 and 8 at 2.82 to 2.94 Å), 3 Al (2 at 2.72 and 1 at 2.85 Å) and 2 Cr at 2.72 and 2.76 Å", "V2": "10 V (1 at 2.30 and 9 at 2.61 to 2.94 Å), 2 Al at 2.68 and 2.75 Å and 2 Cr at 2.74 Å", "V3": "1 Cr at 2.36 Å, 7 V at 2.41 to 2.89 Å and 3 Al (1 at 2.69, 1 at 2.74 and 1 at 2.79 Å)", "Cr": "12 V (4 at 2.36 and 8 at 2.72 to 2.76 Å) [icosahedron]", "Al": "11 V at 2.68 to 2.85 Å and 2 Al at 2.95 Å"}, "lowest_mixture_of_other_formulas": [{"formula": "V3Al", "space_group": "Fm-3m", "share_of_atoms": 0.727, "formation_energy_eV_per_atom": -0.278, "structure_is_from": "our own calculations"}, {"formula": "V", "share_of_atoms": 0.182}, {"formula": "Cr", "share_of_atoms": 0.091}], "energy_above_that_mixture_meV_per_atom": 149}, "structure": {"cell": {"a": 12.859, "b": 4.823, "c": 4.911, "beta": 99}, "sites": [["V", "4i", 0.0956, 0, 0.5434], ["V", "4i", 0.4989, 0, 0.7339], ["V", "8j", 0.1599, 0.2506, 0.0613], ["Cr", "2a", 0, 0, 0], ["Al", "4i", 0.3062, 0, 0.4307]], "relaxed_in": "r²SCAN", "before_relaxation": {"source": "a calculated one from the Alexandria database", "space_group": "C2/m", "cell": {"a": 12.917, "b": 4.87, "c": 4.905, "beta": 98.56}, "sites": [["V", "4i", 0.0957, 0, 0.5432], ["V", "4i", 0.4989, 0, 0.7432], ["V", "8j", 0.1613, 0.2494, 0.0637], ["Cr", "2a", 0, 0, 0], ["Al", "4i", 0.3083, 0, 0.4299]]}}, "run_times": {"relaxation_and_ground_state": ["The learned potential PET-OMat, first guess at the structure, which DFT may not use (11 atoms): 7 s on 4 vCPUs (Intel Xeon).", "r²SCAN single point (11 atoms, 60 k-points, spin-polarised): 2.9 min on 4 vCPUs (AMD EPYC).", "r²SCAN single point, 2 runs (spin-polarised, light settings): 75 s (22 atoms, 120 k-points) and 91 s (11 atoms, 200 k-points) on 16 vCPUs (AMD EPYC).", "r²SCAN relaxation, 5 runs: from 17 s (11 atoms, 270 k-points, 8 steps) to 60 s (22 atoms, 288 k-points, spin-polarised, 5 steps) on 16 vCPUs (AMD EPYC), summing to 3.0 min.", "r²SCAN single point (11 atoms, 240 k-points, light settings): 11 s on 4 vCPUs (AMD EPYC).", "r²SCAN single point, 23 runs: from 7 s (11 atoms, 240 k-points, spin-polarised, light settings) to 39 s (22 atoms, 288 k-points, spin-polarised) on 16 vCPUs, summing to 7.2 min.", "r²SCAN single point with band energies (22 atoms, 288 k-points, bands at 225 k-points, spin-polarised): 2.1 min on 16 vCPUs (AMD EPYC).", "Together these used 4.3 vCPU-hours."]}}